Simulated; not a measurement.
{"formula": "V6AuAl5", "space_group": "Immm", "property": "Mössbauer parameters", "of": {"nucleus": "197Au"}, "method": {"name": "r²SCAN", "program": "dft", "known_error": "Those of linear gold(I) were 11 to 38% too small, and those of square-planar gold(III) up to 1.9 mm/s off, most of all where the measured one is near zero. These runs use the DFT code's usual PAW data, as the ground state did."}, "notes": ["The hyperfine field rests on the calculated magnetic order, leaves out its orbital and dipolar parts, which can be as large, and isn't given as a value. It has hardly been tested at this nucleus, and may be several times off.", "Spin–orbit coupling is left out, which can move the gradients at and beside Au. In our tests it moved some heavy elements' by next to nothing, and Bi's in Bi₂Se₃ by over half.", "The gradients are those of the magnetic state, whose order, uneven filling of the orbitals or slight distortion can give a site a gradient or an asymmetry that the structure's symmetry forbids.", "Where the asymmetry is near 1, the signs and Vzz's axis say little.", "The line was fitted to shifts from −1.47 to +2.45 mm/s, so one outside that range may be further off.", "The remaining notes are on the crystal's structure and ground state.", "A non-collinear magnetic order, of which none was calculated, may be lower.", "r²SCAN can give a metal moments that are too large, or that the real one lacks, and can choose the wrong order.", "r²SCAN's large moments on V made several metals' volumes over 5% too large in our tests."], "structure": {"cell": {"a": 4.067, "b": 8.146, "c": 10.688}, "sites": [["V", "4g", 0, 0.2685, 0], ["V", "8l", 0, 0.2391, 0.3291], ["Au", "2b", 0, 0.5, 0.5], ["Al", "2c", 0.5, 0.5, 0], ["Al", "4i", 0, 0, 0.1524], ["Al", "4j", 0.5, 0, 0.3252]], "relaxed_in": "r²SCAN", "starting_structure": "a calculated one from the Alexandria database"}, "values": {"sites": {"Au": {"isomer_shift_mm_per_s": null, "quadrupole_splitting_mm_per_s": 2.42, "Vzz_1e21_V_per_m2": 20.3, "asymmetry": 0.89, "Vzz_axis": "along c", "contact_hyperfine_field_T": null}}}, "ground_state": {"method": "r²SCAN", "program": "dft", "energy_above_hull_meV_per_atom": 0, "magnetic_order": "antiferromagnetic"}, "notes_on_the_results": {"notes": ["The parameters are for atoms at rest. Velocities are for the γ ray of 77.3 keV. The splitting has the sign of eQVzz, for the ground level's tabulated quadrupole moment Q of +547 mb (Stone, IAEA, INDC(NDS)-0833, 2021).", "At Au the isomer shift comes out as +4.26 mm/s.", "At Au the calculation gives a contact hyperfine field of zero.", "By Löwdin's projections in the DFT code, Au's d orbitals hold 9.52 electrons, and dxy + dx²−y² − (dxz + dyz)/2 − dz² is −0.02, with z along the axis of Vzz. These counts move charge from anions to cations, so they compare only between sites with like neighbours, and to about 0.03 electron. A positive imbalance makes Vzz more positive, but uneven p orbitals, which aren't counted, often outweigh it.", "The isomer shift is against a source in Pt, from the density at the nucleus by a straight line that is fitted to the measured shifts of 12 sites. It misses those by nearly a fifth of their range, so the shift isn't given as a value."]}, "run_times": {"this_property": ["r²SCAN single point with electric field gradients (12 atoms, 1,080 k-points, spin-polarised): 54 s on 16 vCPUs (Intel Xeon).", "r²SCAN single point with electric field gradients on a coarser k-mesh as a check (12 atoms, 540 k-points, spin-polarised): 2.1 min on 4 vCPUs (Intel Xeon).", "r²SCAN single point (12 atoms, 540 k-points, spin-polarised): 50 s on 16 vCPUs (AMD EPYC).", "Together these used 36 vCPU-minutes."]}}